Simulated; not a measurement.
{"material": "Pm-3m FeCo(110) on Pm-3m LuPd(110)", "family": "joints between two conductors", "design": {"substrate": "LuPd", "film": "FeCo", "fit": 1}, "method": "One abrupt interface between two stoichiometric slabs in vacuum, at 0 K, with the film strained to the substrate. Indices are on the axes of each space group's standard setting. Each crystal was relaxed beforehand in r²SCAN+rVV10 in VASP. The learned potential PET-MAD ranked its faces and endings, and with D3 chose the arrangement, and but for magnetic metals and some other magnets set the film's thinning and inner displacements and each slab's far face, which DFT holds as they are. r²SCAN+rVV10 in our DFT code (PAW, 480 eV, dipole correction) relaxed up to 6 Å on each side of the interface, and the same atoms of each slab alone, for up to three pairs of endings. The values are those of the pair with the highest work of separation less the cost of its two cuts, which is the potential's less what the bare slabs gain in DFT.", "check_against_measurements": {"summary": "The works were compared with published values for 30 pairs. The 6 pairs of solid elements, whose values rest on estimated surface energies, were 0.27 J/m² off (root mean square), but the 24 of a metal on a carbide, nitride or boride, mostly measured as liquid drops and then raised by 28% (the median by which the solid metals' calculated surface energies exceed their liquids' measured surface tensions), were 1.3 J/m² too high on average, and their differences hardly beat predicting none (1.15 against 1.26 J/m²). The work functions of 41 faces, nearly all of elements, were 0.31 eV off, and 0.11 eV too low on average. Works between other compounds, and the distance, are unchecked. About a fifth of the library was added after this comparison: most of its magnets, ordered alloys and semimetals, every crystal of over 24 atoms, and those with Pr, Nd or a noble gas.", "properties": {"work of separation": {"bar": "missed, with an error in a change of 1.18 J/m², against a bar of 0.45 and 1.44 for predicting no change", "least_change_taken_as_resolved": "1.45 J/m²"}, "contact potential": {"bar": "missed, with an error in a change of 0.41 eV, against a bar of 0.30 and 0.82 for predicting no change", "least_change_taken_as_resolved": "0.45 eV"}}}, "known_limit": "Where our DFT code holds a lanthanide's 4f shell in the core, it uses pslibrary's PAW files with an added f projector. That projector was set by agreement with VASP, so a repeat in VASP isn't wholly independent.", "warnings": ["The 4f electrons of Lu are held in the core, as for a trivalent atom, by pslibrary's PAW files with an added f projector that was set by agreement with VASP.", "Nothing tests how far the two crystals would react in time, or whether this interface could be grown. Other faces, endings or oxygen contents can give very different values."], "substrate": {"formula": "LuPd", "space_group": "Pm-3m", "lattice_lengths_A": [3.395, 3.395, 3.395], "face": "(110)", "cells_in_the_ending": 1, "outer_planes_before_relaxing": "LuPd, LuPd at 2.4 Å", "on_the_relaxed_bare_face": "each element's outermost atom lies at a depth of 0.0 Å for Lu and 0.2 Å for Pd", "bare_work_function_eV": 3.51}, "film": {"formula": "FeCo", "space_group": "Pm-3m", "lattice_lengths_A": [2.828, 2.828, 2.828], "face": "(110)", "cells_in_the_ending": 1, "outer_planes_before_relaxing": "FeCo, FeCo at 2.0 Å", "on_the_relaxed_bare_face": "each element's outermost atom lies at a depth of 0.0 Å for Fe and 0.1 Å for Co", "note": "The lattice lengths are the unstrained crystal's, and the bare levels the strained film's.", "bare_work_function_eV": 5.12}, "fit": "3 cells of FeCo(110) on 2 of LuPd(110), with [1-11] along [1-10], in 32.6 Å² and 56 atoms; the film is strained by −2.0% and −2.0% in the plane and +2.2% along its normal", "values": {"work_of_separation_J_per_m2": 3.26, "shortest_distance_across_A": 2.51, "contact_potential_eV": 1.61}, "standard_errors": {}, "definitions": {"work_of_separation_J_per_m2": "The energy to part the interface into two relaxed slabs, with the film still strained.", "shortest_distance_across_A": "The shortest distance between an atom of the substrate and one of the film.", "contact_potential_eV": "The film's work function less the substrate's, on the bare faces that join."}, "search": ["the learned potential PET-MAD, with D3's dispersion, relaxed 32 placings, and has a work of separation of 3.48 J/m² for this one", "LuPd ends, before relaxing and in one cell of its face, in LuPd, LuPd at 2.4 Å", "FeCo ends, before relaxing and in one cell of its face, in FeCo, FeCo at 2.0 Å", "the potential has no spin, and was given Cr in place of Fe and Ni in place of Co", "in the search, ferromagnetic FeCo kept its bulk's structure throughout"], "other_endings": [], "bonding": "shortest distance across 2.51 Å (Co–Lu, the film's atom first); contacts within 1.17 times their covalent radii and 0.7 Å of both atoms' shortest: Co–Lu 9.2 per nm² at 2.51–3.07 Å, Co–Pd 6.1 per nm² at 2.66 Å, Fe–Lu 12.3 per nm² at 2.80–3.20 Å, Fe–Pd 12.3 per nm² at 2.85–2.89 Å", "structure": {"cell_A": [[0.0, 4.802, 0.0], [-6.791, 0.0, 0.0], [0.0, 0.0, 35.84]], "symbols": "Lu Pd Lu Pd Lu Pd Lu Pd Lu Pd Lu Pd Lu Pd Lu Pd Lu Pd Lu Pd Fe Co Fe Co Fe Co Fe Co Fe Co Fe Co Fe Co Fe Co Fe Co Fe Co Fe Co Fe Co Fe Co Fe Co Fe Co Fe Co Fe Co Fe Co", "substrate_atoms": 20, "positions_from_the_learned_potential_A": [[-3.4, 4.79, 6.81], [-1.7, 2.39, 7.08], [-3.4, 2.39, 9.3], [-1.7, 4.79, 9.15], [-3.4, 0.0, 11.65], [-1.7, 2.4, 11.65], [-3.39, 2.42, 14.03], [-1.7, 4.8, 14.03], [-3.39, 0.02, 16.4], [-1.68, 2.35, 16.39], [-0.0, 4.79, 6.81], [-5.09, 2.39, 7.08], [-0.0, 2.39, 9.3], [-5.09, 4.79, 9.15], [0.0, 0.0, 11.65], [-5.09, 2.4, 11.65], [-6.78, 2.41, 14.02], [-5.09, 0.02, 14.03], [-6.79, 0.02, 16.4], [-5.09, 2.5, 16.39], [-2.25, 4.02, 29.03], [-4.51, 3.22, 29.03], [-3.38, 2.42, 26.98], [-3.38, 0.02, 26.98], [-2.25, 4.02, 24.94], [-4.51, 3.22, 24.94], [-3.38, 2.42, 22.9], [-3.38, 0.02, 22.9], [-2.25, 4.02, 20.86], [-4.51, 3.22, 20.86], [-3.38, 2.42, 18.81], [-3.38, 0.02, 18.81], [-4.51, 0.82, 29.03], [-6.78, 0.02, 29.03], [-5.65, 4.02, 26.98], [-5.65, 1.62, 26.98], [-4.51, 0.82, 24.94], [-6.78, 0.02, 24.94], [-5.65, 4.02, 22.9], [-5.65, 1.62, 22.9], [-4.51, 0.82, 20.86], [-6.78, 0.02, 20.86], [-5.65, 4.02, 18.81], [-5.65, 1.62, 18.81], [-6.78, 2.42, 29.03], [-2.25, 1.62, 29.03], [-1.12, 0.82, 26.98], [-1.12, 3.22, 26.98], [-6.78, 2.42, 24.94], [-2.25, 1.62, 24.94], [-1.12, 0.82, 22.9], [-1.12, 3.22, 22.9], [-6.78, 2.42, 20.86], [-2.25, 1.62, 20.86], [-1.12, 0.82, 18.81], [-1.12, 3.22, 18.81]], "relaxed_positions_A": [[-3.4, 4.79, 6.81], [-1.7, 2.39, 7.08], [-3.4, 2.39, 9.3], [-1.7, 4.79, 9.15], [-3.4, 0.0, 11.65], [-1.7, 2.4, 11.65], [-3.39, 2.4, 14.06], [-1.72, 4.8, 14.04], [-3.39, 0.0, 16.49], [-1.63, 2.31, 16.33], [-0.0, 4.79, 6.81], [-5.09, 2.39, 7.08], [-0.0, 2.39, 9.3], [-5.09, 4.79, 9.15], [0.0, 0.0, 11.65], [-5.09, 2.4, 11.65], [-6.79, 2.4, 13.99], [-5.07, 0.01, 14.04], [-6.79, 0.0, 16.35], [-5.16, 2.5, 16.33], [-2.26, 4.0, 28.9], [-4.52, 3.2, 28.9], [-3.39, 2.4, 26.86], [-3.39, 0.0, 26.86], [-2.26, 4.0, 24.81], [-4.52, 3.2, 24.81], [-3.39, 2.4, 22.8], [-3.39, 0.0, 22.8], [-2.24, 3.99, 20.8], [-4.52, 3.19, 20.78], [-3.39, 2.4, 18.61], [-3.39, 0.0, 19.0], [-4.52, 0.8, 28.9], [-6.79, 0.0, 28.9], [-5.66, 4.0, 26.86], [-5.66, 1.6, 26.86], [-4.52, 0.8, 24.81], [-6.79, 0.0, 24.81], [-5.66, 4.0, 22.79], [-5.67, 1.6, 22.8], [-4.55, 0.82, 20.8], [-6.79, 0.0, 20.76], [-5.61, 3.95, 18.74], [-5.65, 1.52, 18.75], [-6.79, 2.4, 28.9], [-2.26, 1.6, 28.9], [-1.13, 0.8, 26.86], [-1.13, 3.2, 26.86], [-6.79, 2.4, 24.81], [-2.26, 1.6, 24.81], [-1.13, 0.8, 22.79], [-1.12, 3.2, 22.8], [-6.79, 2.4, 20.73], [-2.26, 1.62, 20.78], [-1.18, 0.86, 18.74], [-1.14, 3.28, 18.75]], "largest_force_eV_per_A": 0.063}, "run_times": ["structure search with the learned potential PET-MAD and D3 (56 atoms): 87 s on 16 vCPUs (AMD EPYC).", "r²SCAN+rVV10 relaxation of a slab in our DFT code, 2 runs (20 to 56 atoms): 39 to 2,417 s each on 16 vCPUs (AMD EPYC).", "r²SCAN+rVV10 single point of a slab in our DFT code, 2 runs (20 to 56 atoms): 29 to 2,670 s each on 16 vCPUs (AMD EPYC, Intel Xeon).", "r²SCAN+rVV10 relaxation of a slab in our DFT code (36 atoms): 150 s on 16 vCPUs (AMD EPYC).", "r²SCAN+rVV10 single point of a slab in our DFT code (36 atoms): 100 s on 16 vCPUs (AMD EPYC)."]}